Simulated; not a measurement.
{"material": "amorphous B₂Ti₂O₇ on AlGaAs₂", "family": "amorphous insulators on silicon, germanium and other cubic channels", "design": {"channel": "AlGaAs2", "host": "B", "guest": "Ti", "share": 0.5, "nitrogen": 0}, "what": "one cell of amorphous B₂Ti₂O₇", "formula": "Ti20B20O70", "method": "Quenched from the melt with the learned potential PET-MAD, which also gave the vibrations, and relaxed with its cell in r²SCAN (our DFT code). The gap with vibrations is from one snapshot, so its difference from the gap at rest is noisy. A gap is at Γ. It passes over one filled level for every 20 anions, and up to as many empty ones that are spread over fewer than ten atoms. The optical permittivity is from r²SCAN in VASP.", "check_against_measurements": {"summary": "This method failed its check, against internal photoemission from one group on 12 channels and photoemission from seven groups on silicon. Between channels, a change in the insulator's conduction edge over the channel's valence edge was 0.68 eV off (root mean square), where 0.5 was allowed and predicting no change gives 0.70. A change of insulator was 0.69 eV off for electrons, against 0.64, and 0.87 for holes, against 0.92. Without silica, both were about twice as far off as predicting no change. Against internal photoemission, the conduction edges of insulators other than silica lay 0.5 eV too low on silicon, on average, and 0.5 eV too high on germanium. Barriers for holes were 0.7 eV too high on average, and Al₂O₃'s and HfO₂'s on silicon 0.9 to 2.3 eV too high. Nine of the alloy channels weren't compared, SiGe among them. The channel's gap, which the barrier for electrons subtracts, is unchecked, as are the density, the permittivity and the bonds.", "properties": {}}, "caveats": ["By our own rule, a cell is partly crystallised if its cations' strongest Bragg peak is over half a perfect crystal's. Glassy ones have 0.15 to 0.4 of it, and some lie between.", "The hybrid's gaps of these glasses can miss those of real films by about 2 eV either way. Silica's is 9.9 eV against a measured 8.9 (Afanas'ev and Stesmans, 2000)."], "quench_ps": 14.1, "partly_crystallised": false, "density_g_cm3": 2.419, "optical_permittivity_zz": 3.236, "gap_ev": {"r2scan": 3.754, "hse06": 5.032, "dielectric_dependent_pbe0": 6.41, "dielectric_dependent_pbe0_with_vibrations": 6.036}, "cations": {"B": {"anions_around": 3.0, "median_bond_angstrom": 1.368}, "Ti": {"anions_around": 4.7, "median_bond_angstrom": 1.84}}, "largest_force_left_ev_angstrom": 0.043, "structure_from_learned_potential": {"lattice_angstrom": [[11.688, 0.0, 0.0], [0.0, 11.688, 0.0], [0.0, 0.0, 11.688]], "sites_fractional": [["Ti", 0.7469, 0.9141, 0.8965], ["O", 0.3226, 0.3613, 0.8596], ["O", 0.4717, 0.9937, 0.4746], ["Ti", 0.6768, 0.7454, 0.4651], ["B", 0.5495, 0.0048, 0.5577], ["Ti", 0.46, 0.3138, 0.8059], ["O", 0.5459, 0.4106, 0.0446], ["B", 0.7784, 0.9277, 0.1465], ["B", 0.4486, 0.6022, 0.7608], ["O", 0.0787, 0.7699, 0.9345], ["B", 0.0603, 0.9013, 0.6471], ["O", 0.2978, 0.0161, 0.2295], ["O", 0.7348, 0.5359, 0.4945], ["B", 0.1318, 0.0451, 0.5242], ["B", 0.3894, 0.053, 0.1693], ["B", 0.6584, 0.4465, 0.4993], ["O", 0.3609, 0.6323, 0.4746], ["O", 0.8637, 0.6688, 0.4233], ["B", 0.3973, 0.1205, 0.9501], ["O", 0.5913, 0.396, 0.8145], ["O", 0.8195, 0.95, 0.0388], ["O", 0.6984, 0.5582, 0.7533], ["O", 0.768, 0.3497, 0.1442], ["Ti", 0.1187, 0.2807, 0.2108], ["O", 0.1679, 0.9461, 0.8853], ["O", 0.312, 0.0878, 0.8761], ["B", 0.7417, 0.1606, 0.831], ["O", 0.5397, 0.9519, 0.6615], ["O", 0.8796, 0.0963, 0.4293], ["O", 0.657, 0.1373, 0.3135], ["O", 0.5949, 0.1917, 0.1294], ["O", 0.7016, 0.8451, 0.166], ["O", 0.5976, 0.8677, 0.8853], ["O", 0.1994, 0.3053, 0.3412], ["Ti", 0.8698, 0.4583, 0.1804], ["Ti", 0.9633, 0.0578, 0.127], ["O", 0.3545, 0.8972, 0.8242], ["O", 0.9292, 0.476, 0.0179], ["O", 0.0081, 0.3812, 0.2048], ["O", 0.4637, 0.7091, 0.7162], ["B", 0.9872, 0.1247, 0.3917], ["O", 0.6524, 0.6647, 0.3294], ["O", 0.4641, 0.5861, 0.8745], ["O", 0.7511, 0.4494, 0.9188], ["Ti", 0.8061, 0.6762, 0.7294], ["Ti", 0.9844, 0.702, 0.5234], ["O", 0.7174, 0.8875, 0.4179], ["O", 0.0294, 0.6598, 0.1168], ["Ti", 0.4036, 0.4918, 0.5359], ["O", 0.2185, 0.3413, 0.1003], ["B", 0.2774, 0.9764, 0.8616], ["O", 0.4822, 0.0691, 0.2434], ["O", 0.0974, 0.1612, 0.094], ["B", 0.8526, 0.5059, 0.9359], ["O", 0.0429, 0.9329, 0.1182], ["O", 0.7915, 0.5967, 0.143], ["Ti", 0.3472, 0.03, 0.3857], ["O", 0.7264, 0.2121, 0.9329], ["O", 0.6449, 0.0784, 0.5397], ["O", 0.691, 0.3373, 0.5213], ["O", 0.121, 0.6478, 0.478], ["O", 0.2203, 0.996, 0.4679], ["O", 0.0044, 0.8529, 0.5558], ["B", 0.2831, 0.629, 0.1477], ["O", 0.7308, 0.7447, 0.6141], ["O", 0.477, 0.1976, 0.9125], ["O", 0.735, 0.2215, 0.73], ["O", 0.3984, 0.0711, 0.0557], ["O", 0.3317, 0.5472, 0.0802], ["B", 0.4165, 0.7376, 0.4537], ["Ti", 0.7488, 0.0342, 0.3822], ["Ti", 0.6777, 0.6892, 0.1823], ["Ti", 0.6608, 0.3021, 0.0428], ["O", 0.8513, 0.4817, 0.3366], ["O", 0.8892, 0.5981, 0.8733], ["B", 0.8186, 0.5586, 0.4134], ["Ti", 0.493, 0.8528, 0.7711], ["O", 0.7588, 0.0453, 0.8201], ["B", 0.5795, 0.1352, 0.2277], ["O", 0.3208, 0.3727, 0.4874], ["B", 0.0474, 0.1883, 0.9878], ["O", 0.1394, 0.5235, 0.9256], ["O", 0.0704, 0.1308, 0.4746], ["O", 0.8255, 0.9995, 0.2285], ["B", 0.2877, 0.2859, 0.4134], ["Ti", 0.2212, 0.7036, 0.3706], ["O", 0.9499, 0.1251, 0.9789], ["B", 0.1059, 0.8507, 0.8549], ["O", 0.2593, 0.6021, 0.2593], ["O", 0.5235, 0.7577, 0.4897], ["O", 0.3459, 0.8099, 0.3945], ["O", 0.1232, 0.7933, 0.2915], ["O", 0.0096, 0.1447, 0.2781], ["O", 0.0902, 0.2698, 0.9177], ["O", 0.5509, 0.655, 0.0992], ["Ti", 0.1127, 0.7902, 0.1359], ["O", 0.2572, 0.736, 0.105], ["O", 0.4947, 0.2473, 0.6652], ["O", 0.8199, 0.8049, 0.8216], ["Ti", 0.1989, 0.379, 0.9544], ["Ti", 0.0284, 0.6163, 0.9669], ["B", 0.6799, 0.4704, 0.8244], ["O", 0.5458, 0.4725, 0.4858], ["O", 0.1079, 0.0068, 0.6341], ["O", 0.9358, 0.6339, 0.6508], ["Ti", 0.6384, 0.2228, 0.6118], ["O", 0.4164, 0.5104, 0.6919], ["O", 0.3448, 0.1838, 0.4133], ["O", 0.0666, 0.838, 0.7456], ["Ti", 0.4759, 0.5462, 0.0239]]}, "structure_after_r2scan": {"lattice_angstrom": [[11.722, -0.069, 0.231], [-0.069, 11.412, -0.37], [0.231, -0.37, 11.788]], "sites_fractional": [["Ti", 0.7495, 0.9155, 0.9078], ["O", 0.3415, 0.3495, 0.8605], ["O", 0.4675, 0.0131, 0.5004], ["Ti", 0.6791, 0.7482, 0.4724], ["B", 0.554, 0.0217, 0.5711], ["Ti", 0.4788, 0.2842, 0.844], ["O", 0.5405, 0.3762, 0.9936], ["B", 0.7824, 0.9311, 0.1559], ["B", 0.4628, 0.6133, 0.7616], ["O", 0.0755, 0.7554, 0.8808], ["B", 0.015, 0.9177, 0.6331], ["O", 0.293, 0.9978, 0.2613], ["O", 0.7178, 0.5377, 0.484], ["B", 0.1146, 0.0568, 0.5281], ["B", 0.3822, 0.034, 0.1966], ["B", 0.6479, 0.4428, 0.5052], ["O", 0.3647, 0.639, 0.4674], ["O", 0.8586, 0.658, 0.4116], ["B", 0.3785, 0.0975, 0.9841], ["O", 0.6134, 0.3706, 0.7727], ["O", 0.8216, 0.9585, 0.0488], ["O", 0.7138, 0.5436, 0.7332], ["O", 0.7634, 0.3493, 0.1198], ["Ti", 0.1238, 0.2945, 0.2025], ["O", 0.1524, 0.9439, 0.8441], ["O", 0.2792, 0.0805, 0.9258], ["B", 0.763, 0.1386, 0.8235], ["O", 0.5558, 0.9618, 0.6679], ["O", 0.8814, 0.1136, 0.4362], ["O", 0.6571, 0.1287, 0.3174], ["O", 0.5846, 0.1873, 0.1465], ["O", 0.7018, 0.8478, 0.1689], ["O", 0.5953, 0.9072, 0.8997], ["O", 0.2065, 0.3103, 0.329], ["Ti", 0.8697, 0.4571, 0.168], ["Ti", 0.962, 0.0641, 0.1336], ["O", 0.3536, 0.9132, 0.8238], ["O", 0.9262, 0.4807, 0.005], ["O", 0.0122, 0.3956, 0.1922], ["O", 0.491, 0.7246, 0.7374], ["B", 0.9864, 0.1372, 0.3876], ["O", 0.6463, 0.6719, 0.3295], ["O", 0.4947, 0.5736, 0.8624], ["O", 0.7583, 0.4391, 0.8957], ["Ti", 0.813, 0.6695, 0.7225], ["Ti", 0.9816, 0.6964, 0.5046], ["O", 0.7252, 0.8912, 0.4279], ["O", 0.0335, 0.6828, 0.096], ["Ti", 0.3943, 0.5006, 0.5371], ["O", 0.2251, 0.3529, 0.0924], ["B", 0.261, 0.9773, 0.8642], ["O", 0.4782, 0.0582, 0.2619], ["O", 0.1022, 0.1661, 0.0913], ["B", 0.8597, 0.4977, 0.9157], ["O", 0.051, 0.9403, 0.1146], ["O", 0.8106, 0.607, 0.1571], ["Ti", 0.3418, 0.0291, 0.4154], ["O", 0.7078, 0.184, 0.9217], ["O", 0.6499, 0.0933, 0.5454], ["O", 0.6895, 0.3429, 0.5421], ["O", 0.125, 0.645, 0.4635], ["O", 0.2176, 0.0039, 0.5094], ["O", 0.987, 0.8538, 0.5354], ["B", 0.2946, 0.6446, 0.134], ["O", 0.7399, 0.7447, 0.6151], ["O", 0.4651, 0.1617, 0.9381], ["O", 0.7696, 0.2016, 0.7287], ["O", 0.3858, 0.0457, 0.0836], ["O", 0.3466, 0.5616, 0.0609], ["B", 0.4202, 0.7485, 0.4614], ["Ti", 0.7477, 0.0444, 0.4018], ["Ti", 0.685, 0.689, 0.1863], ["Ti", 0.6538, 0.2757, 0.0421], ["O", 0.8329, 0.4634, 0.3245], ["O", 0.9045, 0.5815, 0.8483], ["B", 0.8056, 0.5484, 0.4027], ["Ti", 0.4996, 0.8788, 0.7822], ["O", 0.8008, 0.0259, 0.8156], ["B", 0.5742, 0.1259, 0.2412], ["O", 0.297, 0.3859, 0.4936], ["B", 0.0468, 0.1933, 0.9927], ["O", 0.1495, 0.5198, 0.9212], ["O", 0.0813, 0.1334, 0.4511], ["O", 0.8347, 0.998, 0.2402], ["B", 0.2768, 0.2924, 0.4155], ["Ti", 0.2287, 0.7113, 0.369], ["O", 0.9419, 0.1406, 0.9963], ["B", 0.0803, 0.8523, 0.8195], ["O", 0.2746, 0.618, 0.245], ["O", 0.5249, 0.7673, 0.5014], ["O", 0.3505, 0.8242, 0.4103], ["O", 0.1264, 0.8, 0.301], ["O", 0.0007, 0.1625, 0.2748], ["O", 0.0931, 0.2664, 0.917], ["O", 0.578, 0.6226, 0.0909], ["Ti", 0.12, 0.8037, 0.1485], ["O", 0.2623, 0.7505, 0.0968], ["O", 0.5047, 0.2027, 0.7059], ["O", 0.7962, 0.7797, 0.846], ["Ti", 0.2063, 0.3755, 0.9469], ["Ti", 0.034, 0.6191, 0.9482], ["B", 0.6956, 0.4533, 0.8], ["O", 0.5339, 0.4553, 0.4899], ["O", 0.0504, 0.0306, 0.624], ["O", 0.9417, 0.6306, 0.6313], ["Ti", 0.6485, 0.239, 0.6484], ["O", 0.4039, 0.5399, 0.6872], ["O", 0.3305, 0.1889, 0.4246], ["O", 0.0077, 0.8598, 0.7318], ["Ti", 0.4889, 0.5322, 0.0059]]}, "run_times": ["r²SCAN and HSE06 on the channel's crystal in our DFT code (8 atoms): 41 s on 16 vCPUs (AMD EPYC).", "melt, quench and vibrations of the glass with PET-MAD, 6 runs (110 atoms): 1,914 to 2,860 s each on 4 vCPUs (AMD EPYC).", "r²SCAN relaxation of the glass in our DFT code, 6 runs (110 atoms): 242 to 987 s each on 16 vCPUs (AMD EPYC, Intel Xeon).", "levels of the glass in our DFT code, once with HSE06 and twice with dielectric-dependent PBE0, 6 runs (110 atoms): 272 to 730 s each on 16 vCPUs (AMD EPYC, Intel Xeon).", "melt and quench of the insulator on the channel with PET-MAD, 10 runs (243 atoms): 1,064 to 1,293 s each on 16 vCPUs (AMD EPYC).", "r²SCAN relaxation of the stack in our DFT code, 10 runs (243 atoms): 284 to 983 s each on 16 vCPUs (Intel Xeon)."]}